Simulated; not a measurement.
{"formula": "TiCo", "space_group": "Pm-3m", "property": "the elastic constants, and the bulk, shear and Young's moduli", "method": {"name": "small strains, starting from the crystal as relaxed in BLYP", "program": "our DFT code", "run_in": "BLYP", "as_run": ["Our DFT code strained the relaxed crystal, in BLYP."], "in_general": "The cell is strained slightly along each independent direction, its atoms are relaxed, and the elastic constants are read from the stresses, in the ground state's own method and magnetic order. The moduli are Hill's means for a dense polycrystal at 0 K. They say how a perfect crystal gives at first, and nothing of when it yields or breaks. Our DFT code, VASP or ABINIT gives the forces and stresses, and our own scripts fit the constants to them. Outside our DFT code they also relax the atoms, and they correct VASP's stress for its cutoff."}, "notes": ["Our DFT code strained the relaxed crystal, in BLYP."], "values": {"bulk_modulus_in_GPa": 154, "shear_modulus_in_GPa": 56, "Young's_modulus_in_GPa": 150}, "structure": {"cell": {"a": 3.018}, "sites": [["Ti", "1a", 0, 0, 0], ["Co", "1b", 0.5, 0.5, 0.5]], "relaxed_in": "BLYP", "starting_structure": "a calculated one from the Materials Project"}, "notes_on_the_results": {"notes": ["Elastic constants in GPa (atoms relaxed under strains of about 2%): C₁₁ = 233, C₁₂ = 115, C₄₄ = 54.4.", "A polycrystal, by Hill's mean: bulk modulus 154 GPa, shear modulus 56.1 GPa, Young's modulus 150 GPa, Poisson's ratio 0.34."]}, "run_times": {"this_calculation": ["Our DFT code, BLYP relaxation in a fixed cell for the elastic constants, 2 runs (2 atoms, 27×27×27 k-mesh, spin-polarised, 1 step): 30 to 31 s each on 16 vCPUs (Intel Xeon).", "Our DFT code, BLYP relaxation in a fixed cell for the elastic constants (2 atoms, 27×27×27 k-mesh, spin-polarised, 1 step): 27 s on 4 vCPUs (Intel Xeon).", "Together these used 18 vCPU-minutes."]}}